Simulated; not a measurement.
{"formula": "NbV2Pt", "space_group": "P4_2/mmc", "property": "plasma frequency and Fermi velocity", "method": {"name": "r²SCAN", "program": "The DFT code and BoltzTraP2 26.3.1", "known_error": "In our tests on 28 metals, its plasma frequencies missed the measured ones by 13% in the median and were mostly too high, most of all in the magnets Fe and FeSn, at 1.7 and 2.6 times the measured."}, "notes": ["BoltzTraP2 interpolated the bands from 686 irreducible k-points. The sums over the Fermi surface are at 300 K, without spin–orbit coupling, averaged over magnetic domains. The plasma frequency is Drude's, unscreened. All electrons are taken to have one mean free path λ, which isn't calculated. Correlations that make electrons heavier are left out.", "These are the figures of the magnetic order that is given, and can change much with that order.", "The remaining notes are on the crystal's structure and ground state.", "r²SCAN can give a metal moments that are too large, or that the real one lacks, and can choose the wrong order."], "values": {"plasma_frequency_eV": 2.55, "rms_fermi_velocity_1e5_m_per_s": 2.12, "resistivity_times_mean_free_path_1e-16_ohm_m2": 17.5, "lowest_plasma_frequency_eV": 2.41, "highest_plasma_frequency_eV": 2.8, "resistivity_times_mean_free_path_along_best_axis_1e-16_ohm_m2": 15.5, "resistivity_times_mean_free_path_along_worst_axis_1e-16_ohm_m2": 18.8}, "structure": {"cell": {"a": 4.929, "c": 5.013}, "sites": [["Nb", "2e", 0, 0, 0.25], ["V", "4k", 0.251, 0.5, 0.5], ["Pt", "2c", 0, 0.5, 0]], "relaxed_in": "r²SCAN", "starting_structure": "a calculated one from the Open Quantum Materials Database"}, "ground_state": {"method": "r²SCAN", "program": "dft", "energy_above_hull_meV_per_atom": 45, "magnetic_order": "antiferromagnetic"}, "notes_on_the_results": {"notes": ["The plasma frequency is 2.41 eV in the ab plane and 2.80 along c, with a root mean square of 2.55. On their own k-mesh, these sums have 0.84 states per eV and atom at the Fermi level.", "The resistivity times λ is 18.8 × 10⁻¹⁶ Ω m² in the ab plane and 15.5 along c, with a harmonic mean of 17.5."]}, "run_times": {"this_property": ["r²SCAN single point with band energies, 5 runs (8 atoms, 700 k-points, spin-polarised): from 45 s (bands at 111 k-points) to 63 s (bands at 686 k-points) on 16 vCPUs (Intel Xeon), summing to 4.4 min.", "BoltzTraP2, band interpolation and Boltzmann transport, 3 runs (8 atoms): from 6 s (12 bands, 111 irreducible k-points) to 11 s (12 bands, 686 irreducible k-points) on 4 vCPUs (AMD EPYC), summing to 24 s.", "Together these used 73 vCPU-minutes."]}}